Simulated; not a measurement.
{"formula": "Ce3PrPm2N6", "space_group": "C2/m", "property": "electric field gradients and quadrupole couplings", "method": {"name": "r²SCAN", "program": "our DFT code", "known_error": "In our tests on 74 crystals, none a known magnet or with a U, 83 quadrupole couplings lay typically 10% from the measured ones, but small ones can be far off, and in four salts with nearly degenerate d orbitals Fe's Mössbauer splittings were mostly 1.6 to 3 times too large."}, "notes": ["The gradients are for atoms at rest. Vzz is the tensor's principal value of largest size. A coupling is the size of eQVzz/h, for the isotope's tabulated quadrupole moment Q (Stone, IAEA, INDC(NDS)-0833, 2021). A site's number counts its element's sites in the structure's order.", "Spin–orbit coupling is left out, which can move the gradients at and beside Ce. In our tests it moved some heavy elements' by next to nothing, and Bi's in Bi₂Se₃ by over half.", "The gradients are those of the magnetic state, whose order, uneven filling of the orbitals or slight distortion can give a site a gradient or an asymmetry that the structure's symmetry forbids. Where it makes a site's atoms differ, the largest is given. An NQR line leaves out the hyperfine field of that order, which would split it.", "In our tests on five metals of lanthanides with 4f in the core, each relaxed in both codes, our DFT code's and VASP's gradients at atoms other than the lanthanide and Pt differed by up to a quarter, and small ones and their asymmetries by more.", "Any hyperfine field from the 4f moments of Pr and Pm is left out.", "The remaining notes are on the crystal's structure and ground state.", "Pr and Pm are calculated as trivalent, with their 4f electrons held in the core, so those moments and levels are left out. Their PAW files are pslibrary's, regenerated with an added f projector that was set by agreement with VASP.", "r²SCAN leaves the 4f electron of trivalent Ce at the Fermi level, which can make an insulator a metal. A partly filled 4f shell has several states in r²SCAN, and a calculation can end in one that is up to 0.1 eV per atom above the lowest.", "r²SCAN can give a metal moments that are too large, or that the real one lacks, and can choose the wrong order."], "caution": "Some of these results are doubtful; see the notes after them.", "values": {"sites": {"Ce1": {"Vzz_1e21_V_per_m2": null}, "Ce2": {"Vzz_1e21_V_per_m2": null}, "Pr": {"Vzz_1e21_V_per_m2": null}, "Pm": {"Vzz_1e21_V_per_m2": null}, "N1": {"Vzz_1e21_V_per_m2": 0.27, "asymmetry": 0.85, "Vzz_axis": "at 78° to its shortest bond (to Ce)", "isotope": "14N", "quadrupole_coupling_size_MHz": 0.131, "highest_NQR_line_MHz": 0.126}, "N2": {"Vzz_1e21_V_per_m2": 0.25, "asymmetry": 0.92, "Vzz_axis": "at 79° to its shortest bond (to Ce)", "isotope": "14N", "quadrupole_coupling_size_MHz": 0.121, "highest_NQR_line_MHz": 0.119}}}, "structure": {"cell": {"a": 6.241, "b": 10.809, "c": 6.244, "beta": 109.44}, "sites": [["Ce", "2a", 0, 0, 0], ["Ce", "4g", 0, 0.3329, 0], ["Pr", "2d", 0, 0.5, 0.5], ["Pm", "4h", 0, 0.1666, 0.5], ["N", "4i", 0.2486, 0, 0.7604], ["N", "8j", 0.244, 0.169, 0.239]], "relaxed_in": "r²SCAN", "starting_structure": "a calculated one from the Alexandria database"}, "ground_state": {"method": "r²SCAN", "program": "our DFT code", "energy_above_hull_meV_per_atom": 0, "magnetic_order_without_the_4f_moments_of_Pr_and_Pm": "antiferromagnetic"}, "notes_on_the_results": {"notes": ["In 10²¹ V/m², Vzz comes out as +4.65 (asymmetry 0.48) at Ce1 and +3.87 (asymmetry 0.00) at Ce2. That isn't given as a value, since the f shell may be partly filled, and this calculation can't be relied on for which of its orbitals are filled.", "In 10²¹ V/m², Vzz comes out as −2.33 (asymmetry 0.12) at Pr and −3.65 (asymmetry 0.03) at Pm. That isn't given as a value, since the 4f electrons are frozen as a round shell, which leaves out their own gradient.", "By Löwdin's projections, N1's p orbital along the axis of Vzz holds 1.37 electrons, and the two across it 1.38 each on average; N2's p orbital along the axis of Vzz holds 1.37 electrons, and the two across it 1.38 each on average. These counts move charge from anions to cations, so they compare only between sites with like neighbours, and to about 0.03 electron. In our tests an imbalance of under 0.2 electron followed the gradient poorly.", "Where the asymmetry is near 1, Vzz's sign and axis say little."]}, "run_times": {"this_property": ["Our DFT code, r²SCAN single point with electric field gradients, 2 runs (24 atoms, spin-polarised): 65 s (256 k-points) and 3.4 min (500 k-points) on 16 vCPUs (Intel Xeon).", "Our DFT code, r²SCAN single point (24 atoms, 256 k-points, spin-polarised): 2.6 min on 16 vCPUs (Intel Xeon).", "Together these used 1.9 vCPU-hours."]}}